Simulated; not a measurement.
{"formula": "C10H6F4O4", "space_group": "P2_1/c", "property": "orbital make-up of the electronic states", "method": {"name": "r²SCAN+rVV10, with Löwdin's projections of the states", "program": "our DFT code", "known_error": "In our tests on 61 crystals, our DFT code and VASP agreed within 0.05 eV on a centre and 1 point on a share nine times in ten, but another choice of orbitals often changes a share by 10 to 60% of itself, and typically moves a centre by 0.1 eV, or by 0.3 for an early metal's d and 0.7 for a metal's p."}, "notes": ["Our DFT code projects the states on free atoms' orbitals, made orthogonal by Löwdin's method, and our own script averages over energy, so counts and shares are approximate.", "A shell's centre is the mean energy of the middle 80% of its filled states, over all its element's atoms, and its marks are the means around their 10% and 90% points. Its count includes its share of the bonds, so a formally empty shell has one too.", "What a shell has below the lowest energy that is counted, as in the 2s bands of N, O and F, is left out, so its count can be short.", "Energies are from the valence-band top, and states are counted down to −12 eV. A shell may have gaps between its marks, so its centre is a mean and needn't be a level. Weight in a distant band can pull a mark far out, and the centre too.", "The shares of the highest filled and the lowest empty state are means over any states that are degenerate with them. Those within 0.3 eV can differ, since a flatter band nearby can outweigh that state.", "The rest of the states lies in shells that aren't named, such as most elements' outer s, or in no orbital, as between the atoms.", "The remaining notes are on the crystal's structure and ground state.", "In a crystal of molecules, the gap in r²SCAN+rVV10 was typically 35 to 45% narrower than by G₀W₀ in our tests."], "structure": {"cell": {"a": 6.25, "b": 4.607, "c": 17.189, "beta": 107.52}, "sites": [["C", "4e", 0.024, 0.2037, 0.4412], ["C", "4e", 0.0417, 0.0839, 0.878], ["C", "4e", 0.1815, 0.5715, 0.0654], ["C", "4e", 0.205, 0.1275, 0.5082], ["C", "4e", 0.2728, 0.597, 0.304], ["H", "4e", 0.1607, -0.0336, 0.7448], ["H", "4e", 0.2405, 0.8196, 0.3186], ["H", "4e", 0.4469, 0.5699, 0.306], ["O", "4e", 0.1094, 0.0778, 0.1574], ["O", "4e", 0.2401, 0.0991, 0.8652], ["F", "4e", 0.3578, 0.6184, 0.1301], ["F", "4e", 0.4029, 0.2423, 0.0223]], "relaxed_in": "r²SCAN+rVV10", "starting_structure": "a measured one from the Crystallography Open Database"}, "values": {"filled_shells": {"C 2p": {"electrons_per_atom": 2.4, "centre_eV": -5.49, "lower_mark_eV": -9.5, "upper_mark_eV": -1.1}, "H 1s": {"electrons_per_atom": 0.7, "centre_eV": -4.84, "lower_mark_eV": -9.5, "upper_mark_eV": -2.0}, "O 2p": {"electrons_per_atom": 4.3, "centre_eV": -3.64, "lower_mark_eV": -7.3, "upper_mark_eV": -1.0}, "F 2p": {"electrons_per_atom": 5.2, "centre_eV": -5.85, "lower_mark_eV": -9.2, "upper_mark_eV": -3.1}}, "shares_within_0.3_eV_of_the_valence_band_top_percent": {"C 2p": 68, "F 2p": 26, "O 2p": 5, "the rest": 2}, "shares_within_0.3_eV_of_the_conduction_band_bottom_percent": {"C 2p": 71, "O 2p": 21, "F 2p": 3, "H 1s": 1, "the rest": 3}, "shares_of_the_highest_filled_state_percent": {"C 2p": 69, "F 2p": 25, "O 2p": 4, "the rest": 2}, "shares_of_the_lowest_empty_state_percent": {"C 2p": 73, "O 2p": 19, "F 2p": 4, "H 1s": 1, "the rest": 3}}, "ground_state": {"method": "r²SCAN+rVV10", "program": "our DFT code", "energy_above_hull_meV_per_atom": 318, "magnetic_order": "none"}, "notes_on_the_results": {"notes": ["The remaining notes are on the crystal's structure and ground state.", "Its volume ends 9% smaller than in the measured structure from which it began. The calculation leaves out thermal and zero-point expansion."]}, "run_times": {"this_property": ["Our DFT code, r²SCAN+rVV10 single point with density of states (48 atoms, 72 k-points, 432-point k-mesh for the density of states): 83 s on 16 vCPUs (Intel Xeon)."]}}